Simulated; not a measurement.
{"formula": "WO3", "space_group": "P-42_1m", "property": "point defect", "of": {"defect": "interstitial O"}, "method": {"name": "r²SCAN supercell at one k-point, searched from several starting structures in PBEsol, corrected for its size, and set against HSE06's band edges", "program": "VASP 6.6.1, with our DFT code for the band edges and the permittivity, our DFT code for the search for higher spins, and pydefect 0.10.1 for the correction", "known_error": "This sort of defect wasn't checked systematically, but donors' levels deeper than 0.1 eV were 0.4 eV from measured ones on average, and anion vacancies' 0.6 eV; formation energies were 0.5 eV off for Schottky and Frenkel pairs, nearly all in halides, and a like calculation of neutral oxygen vacancies was 0.8 eV off."}, "notes": ["Charges from +2 to −2 were calculated, in a supercell of 64 atoms whose images lie 10.7 Å apart. There, at one mean-value k-point, away from Γ, VASP relaxed 17 defect structures with PBEsol, and then, with r²SCAN, the best at each charge that the defect held. A relaxation stops, often at its first step in the second functional, once it is predicted to gain under 4 meV more in the first or 8 meV in the second, and that gain is counted. One that runs out of steps may have up to 50 meV left. The size correction (after Kumagai and Oba) uses a static permittivity of 11 to 32 by axis.", "O₂ is taken as no richer than at 1000 K and 1 bar, and all else is at 0 K.", "The remaining notes are on the crystal's structure and ground state.", "The gap in r²SCAN is typically 20 to 30% too narrow, by our tests."], "caution": "Some of these results are doubtful; see the notes after them.", "structure": {"cell": {"a": 7.563, "c": 3.901}, "sites": [["W", "4e", 0.2309, 0.7309, 0.0599], ["O", "4e", 0.2437, 0.7437, 0.5093], ["O", "8f", 0.0057, 0.2509, 0.005]], "relaxed_in": "r²SCAN", "starting_structure": "a calculated one from the Materials Project"}, "values": {"host_band_gap_eV": 2.48, "stable_charges": [2, 1, 0, -2], "transition_levels": [{"charges": "+2/+1", "above_valence_band_eV": 1.22, "below_conduction_band_eV": 1.25}, {"charges": "+1/0", "above_valence_band_eV": 1.42, "below_conduction_band_eV": 1.06}, {"charges": "0/-2", "above_valence_band_eV": 2.06, "below_conduction_band_eV": 0.42}], "formation_energy_with_fermi_level_at_valence_band_top_eV": {"+2": 0.05, "+1": 1.27, "0": 2.69, "-1": 5.17, "-2": 6.8}, "formation_energy_with_fermi_level_in_mid_gap_eV": 2.51, "growth_for_these_energies": {"favours_the_defect": "most", "chemical_potentials_from_elements_at_0_K_eV": {"O": -1.1}, "in_equilibrium_with": ["O₂ gas at 1000 K and 1 bar"]}, "opposite_growth": {"chemical_potentials_from_elements_at_0_K_eV": {"O": -2.15}, "in_equilibrium_with": ["solid W₉O₂₆ (structure by analogy)"], "adds_to_formation_energy_eV": 1.04}, "unpaired_electrons": {"+2": 2, "+1": 1, "0": 0, "-2": 0}, "capture_of_a_carrier": {"charge_before": 2, "captures": "electron", "zero_phonon_line_eV": 1.25, "relaxation_energy_eV": 0.84, "mean_phonon_energy_meV": 96, "huang_rhys_factor": null, "classical_barrier_to_nonradiative_capture_eV": 0.05, "emission_peak_if_radiative_eV": null, "emission_width_at_300_K_eV": null}}, "ground_state": {"method": "r²SCAN", "program": "our DFT code", "energy_above_hull_meV_per_atom": 0, "magnetic_order": "none"}, "notes_on_the_results": {"notes": ["The perfect crystal gains by a distortion that a defect or a carrier set off in another calculation, so it is probably unstable at 0 K, and these numbers are for the undistorted form.", "Aligned by the mean electrostatic potential, HSE06's valence-band top lies 0.67 eV below r²SCAN's, and its conduction-band bottom 0.28 eV above r²SCAN's, whose gap is 1.52 eV with the supercell's settings. These values leave out spin–orbit coupling, which narrows the ground state's gap by 0.07 eV. Unless it is said below, a deep level stays put while those edges move, so its depth changes by that edge's shift.", "The level (0/−2) takes more than one electron at once (negative U), and there the charge −1 lies 0.43 eV higher.", "At a charge of −2, it has 1 W at 1.71 Å. At a charge of 0, it has 1 O at 1.46 Å. At a charge of +1, with one unpaired electron and 83% of the atoms' spin on two O, it has 1 O at 1.34 Å. At a charge of +2, with two unpaired electrons and 90% of the atoms' spin on two O, it has 1 O at 1.23 Å.", "From its element at 0 K, whatever else that would form, it costs 1.10 eV less.", "Where a closed shell's last filled and first empty orbitals lay close in energy and were at least partly localised, our DFT code relaxed it in r²SCAN both without spin and as a triplet. For the charge of +2, where they lay 0.12 eV apart, the triplet was then relaxed in VASP too, and there it lies 1.02 eV lower than the closed shell, and so takes its place. No state with opposed spins and no net moment was sought.", "At a charge of +2 the defect can capture an electron from the conduction-band bottom, which frees 1.25 eV. The atoms then move, and give 0.84 eV to phonons, so the emission peaks at 0.41 eV. Of that relaxation, 0.27 eV is the correction for the cell's size, mostly for the ions' polarisation beyond it. The motion and its forces are only those within the cell. By the forces that set off that motion, the phonons' mean energy is 96 meV, and so the Huang–Rhys factor is 8.7. That makes the band 0.67 eV wide at half its height in the cold, and 0.69 eV at 300 K. The two states' parabolas cross 0.05 eV up, which is the classical barrier to capture without light. Any error in HSE06's gap passes into these energies. Stiff modes rule the phonons' mean energy, and far softer ones may rule the atoms' motion, so that Huang–Rhys factor can't be trusted. By these energies so much of what the capture frees goes to phonons that it would hardly give light, so its peak and width are only for information. In our tests in GaN, this method's emission peaks were 0.15 to 0.9 eV too low.", "The charge +1 is stable by only 0.10 eV, which is within this method's error, so it may not be stable at all. Each charge's spin was chosen in PBEsol, unless a triplet was run as above, and at a k-point that splits degenerate levels, so a higher one may be the true one. Only its likeliest places were calculated, so a lower one may have been missed. Only the nearest neighbours are listed, so longer bonds may be left out. In such a compound of W, HSE06's gap may be too wide as well as too narrow, and the levels' depths err with it. The edges' error also passes into the formation energies of charged states, and of those with a shallow or localised carrier.", "Another form of this crystal is 4 meV per atom lower, so this one may be unstable to a distortion that this supercell can't hold."]}, "run_times": {"this_property": ["Our DFT code, r²SCAN single point (16 atoms, 54 k-points): 10 s on 4 vCPUs (AMD EPYC).", "Our DFT code, HSE06 single point with band energies (16 atoms, 54 k-points, bands at 1 k-point): 31 s on 16 vCPUs (AMD EPYC).", "Our DFT code, r²SCAN single point with band energies (16 atoms, 108 k-points, bands at 4 k-points): 14 s on 4 vCPUs (AMD EPYC).", "Our DFT code, r²SCAN DFPT Γ-point phonons, permittivity and Born charges with their ground state (16 atoms, 72 k-points, further k-points of its own for the field's response): 56 s on 16 vCPUs (AMD EPYC).", "pydefect, finite-size charge corrections, 19 runs: 2 to 4 s each on 4 vCPUs (AMD EPYC), summing to 44 s.", "Our DFT code, r²SCAN relaxation of a supercell's atoms, to compare its spins, 2 runs (65 atoms, 1 k-point): 3.5 min (6 steps) and 14 min (spin-polarised, 11 steps) on 4 vCPUs (Intel Xeon).", "Its runs, timed or not, include those on the perfect crystal, and any on an element, but not those behind its hull of competing phases."]}}